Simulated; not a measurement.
{"formula": "Fe5Si3", "space_group": "Pbam", "property": "altermagnetism and spin splitting", "method": {"name": "r²SCAN", "program": "dft", "known_error": "Its classing of a given order agreed with a second analysis for all 137 antiferromagnets in our tests, so it is as sure as the calculated order and structure."}, "notes": ["These values belong to the calculated collinear order, which may well not be the real one, and another order would have others.", "In the calculated order, spins are parallel out to 2.45 Å, and opposed in half of the Fe2–Fe3 pairs at 2.62 Å and in half of the Fe1–Fe3 pairs at 2.66 Å. An element's sites are numbered as they come in the structure. The real crystal's pattern can be another.", "The remaining notes are on the crystal's structure and ground state.", "r²SCAN puts the magnetic metals Cr, Fe and Co too low in energy beside many of their compounds, so one that has been made can seem unstable, most of all where that element is among its competing phases.", "r²SCAN can give a metal moments that are too large, or that the real one lacks, and can choose the wrong order."], "caution": "The crystal's structure or ground state is in some doubt; see the notes after the results.", "values": {"is_altermagnet": false, "largest_spin_moment_within_a_sphere_μB": 2.48, "best_other_order_less_best_altermagnet_meV_per_magnetic_atom": -61}, "measured": ["Measured on Fe5Si3 (D8_8 (Mn5Si3 type), P63/mcm): ordered moment 1.05 μB (for Fe, 0 K, 4d site).", "Measured on Fe5Si3 (D8_8 (Mn5Si3 type), P63/mcm): ordered moment 1.55 μB (for Fe, 0 K, 6g site)."], "structure": {"cell": {"a": 4.903, "b": 9.655, "c": 3.798}, "sites": [["Fe", "2a", 0, 0, 0], ["Fe", "4g", 0.0752, 0.2498, 0], ["Fe", "4h", 0.1853, 0.6086, 0.5], ["Si", "2c", 0, 0.5, 0], ["Si", "4h", 0.1801, 0.862, 0.5]], "relaxed_in": "r²SCAN", "starting_structure": "a guess, made by putting other elements into another crystal's structure, and relaxing or resizing it with learned potentials"}, "ground_state": {"method": "r²SCAN", "program": "dft", "energy_above_hull_meV_per_atom": 96, "magnetic_order": "antiferromagnetic", "kind_of_order_is_decided_in_this_method": false}, "notes_on_the_results": {"notes": ["It isn't an altermagnet, since a translation takes one spin's atoms to the other's, which makes the two spins' bands the same at every k-point. Of the orders that were searched, the best altermagnet lies 61 meV per Fe higher. That compares the best order of each sort on the structure and k-points of the search's rougher runs, and so leaves out what each gains by relaxing.", "The remaining notes are on the crystal's structure and ground state.", "Another structure of this formula, a measured one (COD 9009219) in space group P6_3/mcm, lies 89 meV per atom below the crystal.", "The magnetic order is undecided, since the lowest states are too close to rank with confidence.", "In its magnetic order, a distortion strains the crystal by up to 1.8% and shifts atoms by up to 0.04 Å, which is averaged out in the structure that is given."]}}